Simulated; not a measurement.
{"what": "the Cl 2p, O 1s and Mo 3d XPS lines at a defect", "defect": "Cl in place of S", "passivant": "H", "place": "1.3 Å into the monolayer MoS₂ from interface 1, monolayer MoS₂ under amorphous HfO₂", "stack": "amorphous HfO₂ on monolayer MoS₂", "model": "The clean cell has 198 atoms and is 12.7 × 11.0 Å in the plane. It repeats 6 Å of monolayer MoS₂ and 13 Å of amorphous HfO₂, with no vacuum. The periodic stack alternates unstrained monolayer MoS₂ with amorphous HfO₂, whose outermost O atoms are 11 Å apart, across van der Waals gaps. One S atom has a weak bond of 2.9 Å to an exposed Hf. The oxide's faces have 2.9 hydroxyl groups per nm². The oxide was melted and quenched alone, between flat walls, on the learned potential NEP89, and then annealed on the learned potential PET-MAD, while a restraint kept the film from polarising along the normal. This one was chosen from 8 that r²SCAN+rVV10 relaxed, by their energies, gaps, built-in fields and odd coordinations. r²SCAN+rVV10 aged it by keeping whichever of 252 local disturbances lowered it without ordering the glass further, and relaxed its atoms and its period. It is one model of many possible local structures.", "method": "XPS binding energies by ΔSCF in VASP 6.6.1, with plane waves to 420 eV and PAW potentials, in the screened hybrid HSE06, the meta-GGA r²SCAN and the GGA PBEsol, each self-consistent. A binding energy is the total energy with one core electron taken from one atom, less the ground state's, with the atoms held. The valence electrons relax about the hole. The hole is spherical and has no spin, and the other core electrons are frozen, so there are no multiplets, spin–orbit splittings, satellites or widths. The structures were relaxed beforehand in our DFT code's HSE06 with D3(BJ). The runs have the one k-point (¼, ¼, ¼). The electron leaves the cell, and the hole's periodic images are removed by this study's own solution of Komsa and Pasquarello's model, with the layers' calculated optical permittivities. That leaves a lone hole at its nearest interface, with the thick layer on each side going on for ever, and with any layer of under 8.5 Å between them as it is. No layer has free carriers. That model has 0.9 Å of vacuum on each side of the monolayer, which best fitted the calculated potential about holes in such stacks. The defect has the lowest form that a search found near its site, from starts that were built by rule or proposed by learned potentials. It's named as it was built, and its bonds show what it became. Only a few of the added and near atoms have a hole. Most near ones were picked for a bond to an added atom or for the largest change of their potential in our DFT code, so they aren't typical. Each charge has the spin that a search for lower electronic states found in our DFT code, and keeps it with the hole. Of the charges that stayed at the defect, those given are up to three that HSE06 has lowest as the Fermi level crosses the gap of monolayer MoS₂, with the one at its top, and the neutral one of a bare O vacancy. None under −4 was tried, and those over +4 only for some impurities and added protons. The defect's own images are removed by that model too, with static permittivities, and its cell is lined up with the clean stack at the far atoms. The PAW files are Cl_GW, H, Hf_sv_GW, Mo_sv, O and S_GW. VASP's warning from BRMIX comes once, as a charged cell's run starts from neutral atoms' densities, and is harmless there. Where mixing didn't settle, a run went on by direct minimisation, and any error from FEXCP is that first try's.", "known_errors": "Against measurements, this study's HSE06 values (r²SCAN's at metals) were off on average by 0.32 eV (28.4%) in 55 shifts of atoms at interfaces or defects (with the right sign in 50 of the 51 of 0.3 eV or more), 0.33 eV (12.1%) in 16 shifts between layers (with the right sign in 16 of the 16 of 0.3 eV or more) and 0.42 eV (42% of a typical shift of 1 eV) in 38 lines counted from another element's or from a metal's Fermi level. Our marks are 25% with nine right signs in ten for each of the first two groups, and 0.5 eV for the third. By those, the first misses. Without GeO₂'s values, whose miss led us to change Ge's PAW file, the first group was 0.29 eV (26.6%) off, and the first misses. 49 more measured values have no calculated one. A measured peak's assignment to a bonding is itself often inferred, and some were measured on another shell, as Ga's and Ge's 3d. Of the shifts in the first two groups, O's 12 were 0.50 eV (32.1%) off. As a test of the frozen core, HSE06's shifts between gas molecules were set against all-electron ΔSCF in PySCF: Cl 2p was, on average over 2 shifts, 0.04 eV (4%) too large; O 1s was, on average over 15 shifts, 0.02 eV (1%) off; Mo 3d was, in one shift, 0.33 eV (7%) too large. In r²SCAN, a cell of twice the area moved six shifts in three clean stacks by up to 0.04 eV (4% of a shift of 1 eV), and a 4 × 4 mesh of k-points by up to 0.01. A shift between two layers includes this model's interface dipole. Its error can only be judged from the band offsets, which have the functional's own error too. Over this study's defects the size checks average 0.02, 0.03 and 0.07 eV at charges 0, ±1 and ±2 (about 9, 3 and 6% of the initial-state changes), though far-reaching forms have none. At ±3 and ±4, where few have one, the correction for the defect's images averages 0.4 eV (25%). No higher charge has one, so those are the least sure. ", "notes": ["An unpaired electron splits the lines of the atoms that it lies on, and the values are of the mean.", "No value is given where the hole pulls an empty level under the filled ones, and draws electrons into it, which sudden photoemission need not do. That is so in r²SCAN and PBEsol for Cl199 in charge +1, and in PBEsol for Cl199 in charge 0."], "conventions": "A shift is positive where the binding energy is higher, and counts from a layer's mean line in the clean stack: O 1s from that of the amorphous HfO₂ and Mo 3d from that of the monolayer MoS₂. A mean line is that of the layer's regular inner atoms, with their mean initial state and the mean screening of up to three of them. A shift's initial-state part is that of the core's Kohn–Sham level in the ground state, and its final-state part is the rest, which comes from how the hole is screened. Each binding energy is calculated as a difference from the same line in a gas, and put on an absolute scale by the measured Cl 2p₃/₂ at 207.22 eV in HCl (as given in Jolly, Lawrence Berkeley Laboratory report LBL-2565, 1974, on an old scale that is probably about 0.2 eV low), O 1s at 539.9 eV in H₂O (as given in Huang, J. Chem. Theory Comput., 20, 7990, 2024) and Mo 3d₅/₂ at 233.9 eV in Mo(C₅H₅)₂H₂ (as given in Wiebelhaus, Inorg. Chem.). A shift uses no measured value. The valence edge of monolayer MoS₂ is the lone sheet's, at the layer's middle in the clean stack, in each functional's own bands, and a crystal's includes spin–orbit coupling. Its distance from this cell's last filled level is our DFT code's, with r²SCAN's for PBEsol. A measurement from the Fermi level is higher by that level's height over the edge. An IAO charge is an atom's charge in our DFT code's intrinsic atomic orbitals, in HSE06, without the hole. Atoms keep their numbers in the clean stack. A depth counts from the plane that divides two layers, which an interface's own atoms can lie on either side of. Interface 1 is monolayer MoS₂ under amorphous HfO₂. Interface 2 is monolayer MoS₂ over amorphous HfO₂. Added atoms follow the last. A change is an atom's binding energy with the defect, less its own in the clean stack. Places in Å count from the defect's centre, with z across the layers. In the model of the images the defect is three Gaussian charges of either sign, at that centre and 4 Å above and below it, which add up to its own and are fitted to the far atoms' levels.", "mean_lines_of_the_clean_stack": [{"line": "Mo 3d", "layer": "monolayer MoS₂", "inner_atoms": 16, "of_which_a_hole_counts_in_the_mean": 1, "shift_eV": "the zero", "Mo 3d₅/₂ binding energy from the valence edge of monolayer MoS₂, eV": {"HSE06": 228.28, "r²SCAN": 228.4, "PBEsol": 228.4}, "standard_deviation_of_their_initial_state_shifts_in_PBEsol_eV": 0.04, "slope_of_the_layer's_initial_state_shifts_along_z_in_PBEsol_eV_per_nm": -0.06, "part of the line that is screening by the other layers, in the continuum model, eV": 0.11}, {"line": "O 1s", "layer": "amorphous HfO₂", "inner_atoms": 63, "of_which_a_hole_counts_in_the_mean": 3, "shift_eV": "the zero", "O 1s binding energy from the valence edge of monolayer MoS₂, eV": {"HSE06": 528.33, "r²SCAN": 528.68, "PBEsol": 529.02}, "standard_deviation_of_their_initial_state_shifts_in_PBEsol_eV": 0.26, "slope_of_the_layer's_initial_state_shifts_along_z_in_PBEsol_eV_per_nm": 0.07, "part of the line that is screening by the other layers, in the continuum model, eV": 0.0}], "the_same_atoms_in_the_clean_stack": [{"atom": "O160", "place": "1.1 Å into the amorphous HfO₂ from interface 1", "bonds_angstrom": {"Hf69": 1.963, "Hf75": 2.002}, "bond_angles_degrees": [103], "iao_charge": -0.78, "O 1s shift, eV": {"HSE06": -1.06, "r²SCAN": -1.01, "PBEsol": -0.96}, "parts_of_PBEsol's_shift_eV": {"initial_state": -0.68, "final_state": -0.28}}, {"atom": "Mo20", "place": "3.1 Å into the monolayer MoS₂ from interface 1", "bonds_angstrom": {"S11": 2.384, "S21": 2.388, "S8": 2.39, "S10": 2.391, "S7": 2.392, "S22": 2.392}, "iao_charge": 0.41, "Mo 3d shift, eV": {"HSE06": -0.03, "r²SCAN": -0.03, "PBEsol": -0.03}, "parts_of_PBEsol's_shift_eV": {"initial_state": -0.03, "final_state": 0.0}}], "with_the_defect": [{"charge": "+2", "net_spin_moment_mu_B": 0, "Fermi levels at which our DFT code's HSE06 has it lowest of the charges that stayed at the defect, in eV over the valence edge of monolayer MoS₂ where that layer comes nearest, in a gap of 2.12 eV": [0.0, 1.57], "place": "0.6 Å into the monolayer MoS₂ from interface 1", "new_bonds_angstrom": {"Mo6–Cl199": 2.46, "Mo17–Cl199": 2.45, "Mo20–Cl199": 2.45, "O160–H200": 0.97}, "atoms_with_a_hole": [{"atom": "Cl199", "which": "added", "place": "1.5 Å into the monolayer MoS₂ from interface 1", "bonds_angstrom": {"Mo17": 2.446, "Mo20": 2.452, "Mo6": 2.459}, "bond_angles_degrees": [82, 82, 82], "iao_charge": -0.06, "Cl 2p₃/₂ binding energy from the valence edge of monolayer MoS₂, eV": {"HSE06": 199.43, "r²SCAN": 199.61, "PBEsol": 199.8}}, {"atom": "O160", "which": "bonded to the added H", "place": "1.0 Å into the amorphous HfO₂ from interface 1", "bonds_angstrom": {"H200": 0.967, "Hf69": 2.099, "Hf75": 2.192}, "bond_angles_degrees": [98, 107, 119], "iao_charge": -0.78, "O 1s shift, eV": {"HSE06": 1.76, "r²SCAN": 1.74, "PBEsol": 1.58}, "parts_of_PBEsol's_shift_eV": {"initial_state": 1.13, "final_state": 0.45}, "change_eV": {"HSE06": 2.81, "r²SCAN": 2.74, "PBEsol": 2.54}, "parts_of_PBEsol's_change_eV": {"initial_state": 1.81, "final_state": 0.73}}, {"atom": "Mo20", "which": "bonded to the added Cl", "place": "3.1 Å into the monolayer MoS₂ from interface 2", "bonds_angstrom": {"S11": 2.377, "S22": 2.379, "S21": 2.384, "S10": 2.385, "S8": 2.39, "Cl199": 2.452}, "iao_charge": 0.44, "Mo 3d shift, eV": {"HSE06": 0.66, "r²SCAN": 0.62, "PBEsol": 0.59}, "parts_of_PBEsol's_shift_eV": {"initial_state": 0.69, "final_state": -0.1}, "change_eV": {"HSE06": 0.69, "r²SCAN": 0.65, "PBEsol": 0.63}, "parts_of_PBEsol's_change_eV": {"initial_state": 0.73, "final_state": -0.1}}], "near_atoms_angstrom": {"H200": [-1.21, 0.19, 0.85], "Cl199": [1.21, -0.19, -0.85], "O160": [-0.76, 0.41, 1.68], "S2": [-2.0, -0.21, -0.98], "Mo6": [-0.39, -1.12, -2.47], "S10": [-0.38, 2.58, -0.93], "S27": [-0.4, -2.95, -0.94], "Hf69": [-0.12, -1.17, 2.92], "Mo20": [1.21, 1.67, -2.45], "Mo17": [2.82, -1.11, -2.44], "S21": [2.81, 2.58, -0.93], "Hf75": [-2.26, 1.27, 3.02], "O190": [-1.32, -2.83, 2.47], "O139": [-1.65, 3.08, 2.14], "S8": [1.22, -0.19, -3.96], "S39": [2.81, -2.96, -0.92], "O128": [-3.79, 0.88, 1.85], "O166": [-2.13, -0.55, 3.81], "S18": [4.4, -0.19, -0.92]}, "PBEsol's initial-state changes of the near atoms' lines, with no hole, eV": {"O160 1s": 1.81, "S2 2p": 0.72, "Mo6 3d": 0.76, "S10 2p": 0.55, "S27 2p": 0.54, "Hf69 4f": 0.61, "Mo20 3d": 0.73, "Mo17 3d": 0.71, "S21 2p": 0.5, "Hf75 4f": 0.55, "O190 1s": 0.3, "O139 1s": 0.3, "S8 2p": 0.58, "S39 2p": 0.49, "O128 1s": 0.29, "O166 1s": 0.37, "S18 2p": 0.47}}, {"charge": "+1", "net_spin_moment_mu_B": 1, "hirshfeld_spins_in_dft's_HSE06": {"Mo6": 0.1, "Mo20": 0.7}, "Fermi levels at which our DFT code's HSE06 has it lowest of the charges that stayed at the defect, in eV over the valence edge of monolayer MoS₂ where that layer comes nearest, in a gap of 2.12 eV": [1.57, 1.9], "place": "0.6 Å into the monolayer MoS₂ from interface 1", "new_bonds_angstrom": {"Mo6–Cl199": 2.47, "Mo17–Cl199": 2.46, "Mo20–Cl199": 2.77, "O160–H200": 0.97}, "atoms_with_a_hole": [{"atom": "Cl199", "which": "added", "place": "1.4 Å into the monolayer MoS₂ from interface 1", "bonds_angstrom": {"Mo17": 2.46, "Mo6": 2.474, "Mo20": 2.771}, "bond_angles_degrees": [77, 77, 81], "iao_charge": -0.19, "Cl 2p₃/₂ binding energy from the valence edge of monolayer MoS₂, eV": {"HSE06": 198.14}}, {"atom": "O160", "which": "bonded to the added H", "place": "1.1 Å into the amorphous HfO₂ from interface 1", "bonds_angstrom": {"H200": 0.968, "Hf69": 2.097, "Hf75": 2.178}, "bond_angles_degrees": [99, 110, 120], "iao_charge": -0.77, "O 1s shift, eV": {"HSE06": 1.69, "r²SCAN": 1.67, "PBEsol": 1.52}, "parts_of_PBEsol's_shift_eV": {"initial_state": 1.06, "final_state": 0.46}, "change_eV": {"HSE06": 2.75, "r²SCAN": 2.67, "PBEsol": 2.48}, "parts_of_PBEsol's_change_eV": {"initial_state": 1.73, "final_state": 0.75}}, {"atom": "Mo20", "which": "bonded to the added Cl", "place": "3.0 Å into the monolayer MoS₂ from interface 2", "bonds_angstrom": {"S22": 2.358, "S8": 2.359, "S11": 2.36, "S21": 2.396, "S10": 2.397, "Cl199": 2.771}, "iao_charge": 0.44, "Mo 3d shift, eV": {"HSE06": -0.33, "r²SCAN": -0.32, "PBEsol": -0.3}, "parts_of_PBEsol's_shift_eV": {"initial_state": -0.24, "final_state": -0.06}, "change_eV": {"HSE06": -0.3, "r²SCAN": -0.29, "PBEsol": -0.26}, "parts_of_PBEsol's_change_eV": {"initial_state": -0.21, "final_state": -0.05}}], "near_atoms_angstrom": {"Cl199": [1.17, -0.31, -0.77], "H200": [-1.17, 0.31, 0.77], "O160": [-0.79, 0.48, 1.65], "S2": [-2.03, -0.16, -1.02], "Mo6": [-0.43, -1.09, -2.5], "S10": [-0.39, 2.61, -1.01], "Hf69": [-0.17, -1.12, 2.85], "S27": [-0.44, -2.94, -0.99], "Mo20": [1.17, 1.76, -2.62], "Mo17": [2.77, -1.08, -2.47], "S21": [2.75, 2.61, -1.02], "O190": [-1.37, -2.79, 2.42], "Hf75": [-2.31, 1.31, 2.97], "O139": [-1.71, 3.13, 2.1], "S39": [2.78, -2.94, -0.97], "S8": [1.17, -0.15, -4.01], "O166": [-2.17, -0.5, 3.75], "O128": [-3.86, 0.94, 1.82], "S18": [4.35, -0.14, -0.96]}, "PBEsol's initial-state changes of the near atoms' lines, with no hole, eV": {"O160 1s": 1.73, "S2 2p": 0.37, "Mo6 3d": 0.29, "S10 2p": 0.1, "Hf69 4f": 0.56, "S27 2p": 0.22, "Mo20 3d": -0.21, "Mo17 3d": 0.28, "S21 2p": 0.05, "O190 1s": 0.24, "Hf75 4f": 0.47, "O139 1s": 0.24, "S39 2p": 0.18, "S8 2p": 0.11, "O166 1s": 0.3, "O128 1s": 0.24, "S18 2p": 0.15}}, {"charge": "0", "net_spin_moment_mu_B": 2, "hirshfeld_spins_in_dft's_HSE06": {"Mo6": 0.28, "Mo17": 0.75, "Mo20": 0.76, "Cl199": 0.18}, "Fermi levels at which our DFT code's HSE06 has it lowest of the charges that stayed at the defect, in eV over the valence edge of monolayer MoS₂ where that layer comes nearest, in a gap of 2.12 eV": [1.9, 2.12], "place": "0.5 Å into the monolayer MoS₂ from interface 1", "new_bonds_angstrom": {"Mo6–Cl199": 2.49, "Mo17–Cl199": 2.77, "Mo20–Cl199": 2.81, "O160–H200": 0.96}, "atoms_with_a_hole": [{"atom": "Cl199", "which": "added", "place": "1.2 Å into the monolayer MoS₂ from interface 1", "bonds_angstrom": {"Mo6": 2.494, "Mo17": 2.774, "Mo20": 2.811}, "bond_angles_degrees": [72, 76, 76], "iao_charge": -0.33, "Cl 2p₃/₂ binding energy from the valence edge of monolayer MoS₂, eV": {"HSE06": 196.91, "r²SCAN": 197.24}}, {"atom": "O160", "which": "bonded to the added H", "place": "1.1 Å into the amorphous HfO₂ from interface 1", "bonds_angstrom": {"H200": 0.963, "Hf69": 2.102, "Hf75": 2.157}, "bond_angles_degrees": [100, 120, 121], "iao_charge": -0.75, "O 1s shift, eV": {"HSE06": 1.68, "r²SCAN": 1.67, "PBEsol": 1.49}, "parts_of_PBEsol's_shift_eV": {"initial_state": 1.03, "final_state": 0.46}, "change_eV": {"HSE06": 2.74, "r²SCAN": 2.68, "PBEsol": 2.46}, "parts_of_PBEsol's_change_eV": {"initial_state": 1.71, "final_state": 0.75}}, {"atom": "Mo20", "which": "bonded to the added Cl", "place": "3.0 Å into the monolayer MoS₂ from interface 2", "bonds_angstrom": {"S22": 2.356, "S11": 2.368, "S8": 2.369, "S21": 2.389, "S10": 2.399, "Cl199": 2.811}, "iao_charge": 0.43, "Mo 3d shift, eV": {"HSE06": -0.79, "r²SCAN": -0.75, "PBEsol": -0.7}, "parts_of_PBEsol's_shift_eV": {"initial_state": -0.62, "final_state": -0.08}, "change_eV": {"HSE06": -0.76, "r²SCAN": -0.73, "PBEsol": -0.67}, "parts_of_PBEsol's_change_eV": {"initial_state": -0.58, "final_state": -0.09}}], "near_atoms_angstrom": {"H200": [-0.99, 0.44, 0.69], "Cl199": [0.99, -0.44, -0.69], "O160": [-0.86, 0.49, 1.64], "S2": [-2.09, -0.34, -1.04], "S10": [-0.43, 2.43, -1.06], "Mo6": [-0.48, -1.27, -2.52], "Hf69": [-0.27, -1.19, 2.77], "O124": [1.76, -0.59, 2.67], "Mo20": [1.15, 1.58, -2.64], "S27": [-0.48, -3.12, -1.03], "S21": [2.72, 2.43, -1.06], "Hf75": [-2.44, 1.25, 2.89], "Mo17": [2.78, -1.26, -2.64], "O139": [-1.83, 3.07, 2.04], "S8": [1.12, -0.33, -4.06], "S39": [2.73, -3.07, -1.06], "O166": [-2.27, -0.57, 3.67], "S18": [4.29, -0.31, -1.05], "O128": [-4.0, 0.88, 1.79]}, "PBEsol's initial-state changes of the near atoms' lines, with no hole, eV": {"O160 1s": 1.71, "S2 2p": 0.01, "S10 2p": -0.16, "Mo6 3d": -0.18, "Hf69 4f": 0.55, "O124 1s": 0.16, "Mo20 3d": -0.58, "S27 2p": -0.12, "S21 2p": -0.27, "Hf75 4f": 0.41, "Mo17 3d": -0.58, "O139 1s": 0.18, "S8 2p": -0.32, "S39 2p": -0.23, "O166 1s": 0.25, "S18 2p": -0.27, "O128 1s": 0.19}}], "agreement_of_the_functionals_on_the_changes": {"margin": 0.1, "all methods": {"on_each_atom's_sign": {"agree": 6, "disagree": 0}, "on_each_pair's_order": {"agree": 12, "disagree": 0, "too_close_to_tell": 3}}, "r²SCAN against HSE06": {"on_each_atom's_sign": {"agree": 6, "disagree": 0}, "on_each_pair's_order": {"agree": 12, "disagree": 0, "too_close_to_tell": 3}, "mean_difference": -0.035, "mean_absolute_difference_as_percent_of_the_mean_size": 2.9, "mean_absolute_difference_in_changes_between_atoms_as_percent_of_their_mean_size": 2.8}, "PBEsol against HSE06": {"on_each_atom's_sign": {"agree": 6, "disagree": 0}, "on_each_pair's_order": {"agree": 12, "disagree": 0, "too_close_to_tell": 3}, "mean_difference": -0.125, "mean_absolute_difference_as_percent_of_the_mean_size": 10.0, "mean_absolute_difference_in_changes_between_atoms_as_percent_of_their_mean_size": 10.3}}, "median minutes for one hole on 32 CPUs, with each functional starting from the last one's orbitals": {"PBEsol": 3.5, "r²SCAN": 4.5, "HSE06": 47.8}, "run_times": ["single points of the ground state in VASP, in PBEsol, then r²SCAN, then HSE06, 4 runs (198 to 199 atoms): 1,787 to 3,613 s each on 32 vCPUs (AMD EPYC).", "single points with a core hole in VASP, in PBEsol, then r²SCAN, then HSE06, 15 runs (198 to 199 atoms): 1,292 to 7,463 s each on 32 vCPUs (AMD EPYC, Intel Xeon).", "single points with a core hole in VASP, in PBEsol, then r²SCAN, 3 runs (199 atoms): 399 to 542 s each on 32 vCPUs (AMD EPYC)."]}